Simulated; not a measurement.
{"series": "The ions of MOBr4, in the gas", "what_changes": "the central atom, M", "about": "These values are gathered from the members' own records, and the series may have further members that aren't given here. A pair of members is compared in the methods that have both. The methods disagree on it if two put it in opposite orders, each by more than any stated margin, and it's otherwise too close to tell if one is within that margin. Signs are counted likewise. A percentage is null where the mean size is within the margin. Agreement between methods doesn't show that they're right.", "quantities": [{"quantity": "the vertical ionisation energy, in eV", "methods_and_checks": ["Single points in PySCF, in a triple-zeta basis with diffuse functions (quadruple zeta for CCSD(T)), on ωB97X-D3(BJ) structures, with a shared spin–orbit shift and, unless the value is vertical, zero-point energy. A member may never have been made. The check that follows covers only the members that are marked as within it. On 24 measured vertical ionisation energies of transition metals' compounds (d⁰ and d¹⁰ halides and oxides, metallocenes and two carbonyls), ωB97M-V is off by a mean of 0.22 eV (2.3%), which passes the limit of 5% that was set beforehand, as do its trends."], "members": [{"member": "MoOBr4", "ωB97M-V": 10.02, "PBE0-D3(BJ)": 9.62, "r²SCAN-D4": 9.43, "B2GP-PLYP-D3(BJ)": 9.8, "CCSD(T)": 9.77}, {"member": "WOBr4", "ωB97M-V": 10.14, "PBE0-D3(BJ)": 9.7, "r²SCAN-D4": 9.49, "B2GP-PLYP-D3(BJ)": 9.89, "CCSD(T)": 9.88}, {"member": "RuOBr4", "ωB97M-V": 9.8, "PBE0-D3(BJ)": 9.34, "r²SCAN-D4": 9.07, "B2GP-PLYP-D3(BJ)": 9.41, "CCSD(T)": 9.56}, {"member": "IrOBr4", "note": "In ωB97M-V, IrOBr4⁺ at the neutral's structure is a mixture of spins (⟨S²⟩ is 0.64, against 0.00 for a pure singlet), and no energy is corrected for that. The run of IrOBr4⁺ at the neutral's structure with spin–orbit coupling didn't converge in its own spin, so its values lack that shift.", "ωB97M-V": 9.94, "PBE0-D3(BJ)": 9.61, "r²SCAN-D4": 9.37, "B2GP-PLYP-D3(BJ)": 9.88, "CCSD(T)": 9.72}], "agreement": {"margin": 0.05, "all methods": {"on_each_member's_sign": {"agree": 4, "disagree": 0}, "on_each_pair's_order": {"agree": 4, "disagree": 1, "too_close_to_tell": 1}}, "PBE0-D3(BJ) against ωB97M-V": {"on_each_member's_sign": {"agree": 4, "disagree": 0}, "on_each_pair's_order": {"agree": 5, "disagree": 0, "too_close_to_tell": 1}, "mean_difference": -0.408, "mean_absolute_difference_as_percent_of_the_mean_size": 4.1, "mean_absolute_difference_in_changes_between_members_as_percent_of_their_mean_size": 39.1}, "r²SCAN-D4 against ωB97M-V": {"on_each_member's_sign": {"agree": 4, "disagree": 0}, "on_each_pair's_order": {"agree": 6, "disagree": 0}, "mean_difference": -0.635, "mean_absolute_difference_as_percent_of_the_mean_size": 6.4, "mean_absolute_difference_in_changes_between_members_as_percent_of_their_mean_size": 49.1}, "B2GP-PLYP-D3(BJ) against ωB97M-V": {"on_each_member's_sign": {"agree": 4, "disagree": 0}, "on_each_pair's_order": {"agree": 4, "disagree": 1, "too_close_to_tell": 1}, "mean_difference": -0.23, "mean_absolute_difference_as_percent_of_the_mean_size": 2.3, "mean_absolute_difference_in_changes_between_members_as_percent_of_their_mean_size": 92.7}, "CCSD(T) against ωB97M-V": {"on_each_member's_sign": {"agree": 4, "disagree": 0}, "on_each_pair's_order": {"agree": 5, "disagree": 0, "too_close_to_tell": 1}, "mean_difference": -0.242, "mean_absolute_difference_as_percent_of_the_mean_size": 2.4, "mean_absolute_difference_in_changes_between_members_as_percent_of_their_mean_size": 11.8}}}, {"quantity": "the adiabatic ionisation energy, in eV", "methods_and_checks": ["Single points in PySCF, in a triple-zeta basis with diffuse functions (quadruple zeta for CCSD(T)), on ωB97X-D3(BJ) structures, with a shared spin–orbit shift and, unless the value is vertical, zero-point energy. A member may never have been made. Each ion has the lowest form that any start reached. Other isomers weren't searched for, and may lie lower. The check that follows covers only the members that are marked as within it. On 23 measured adiabatic ionisation energies of transition metals' compounds (small oxides, carbonyls, Cp compounds and three monofluorides), ωB97M-V is off by a mean of 0.22 eV (2.9%), which passes the limit of 5% that was set beforehand, as do its trends."], "members": [{"member": "MoOBr4", "note": "MoOBr4⁺ has 1 new Br–Br contact at a bonding distance (2.70 Å). So this value isn't comparable with an intact ion's.", "ωB97M-V": 9.19, "PBE0-D3(BJ)": 9.09, "r²SCAN-D4": 9.12, "B2GP-PLYP-D3(BJ)": 9.09, "CCSD(T)": 9.19}, {"member": "WOBr4", "note": "WOBr4⁺ has 1 new Br–Br contact at a bonding distance (2.73 Å). So this value isn't comparable with an intact ion's.", "ωB97M-V": 9.38, "PBE0-D3(BJ)": 9.25, "r²SCAN-D4": 9.26, "B2GP-PLYP-D3(BJ)": 9.29, "CCSD(T)": 9.38}, {"member": "RuOBr4", "note": "RuOBr4⁺ has 1 new Br–Br contact at a bonding distance (2.27 Å). So this value isn't comparable with an intact ion's. In r²SCAN-D4 and B2GP-PLYP-D3(BJ) the adiabatic ionisation energy is above the vertical one, by up to 0.38 eV in electronic energy, which a method's own lowest structures and states couldn't give. These are single points on ωB97X-D3(BJ)'s, so at least one of the two values is poor there.", "ωB97M-V": 9.26, "PBE0-D3(BJ)": 9.24, "r²SCAN-D4": 9.39, "B2GP-PLYP-D3(BJ)": 9.79, "CCSD(T)": 9.5}, {"member": "IrOBr4", "note": "IrOBr4⁺ has 1 stretched or broken Ir–Br bond (3.76 Å) and 1 new Br–Br contact at a bonding distance (2.27 Å). So this value isn't comparable with an intact ion's.", "ωB97M-V": 9.17, "PBE0-D3(BJ)": 9.24, "r²SCAN-D4": 9.41, "B2GP-PLYP-D3(BJ)": 9.11, "CCSD(T)": 9.15}], "agreement": {"margin": 0.05, "all methods": {"on_each_member's_sign": {"agree": 4, "disagree": 0}, "on_each_pair's_order": {"agree": 2, "disagree": 2, "too_close_to_tell": 2}}, "PBE0-D3(BJ) against ωB97M-V": {"on_each_member's_sign": {"agree": 4, "disagree": 0}, "on_each_pair's_order": {"agree": 2, "disagree": 0, "too_close_to_tell": 4}, "mean_difference": -0.045, "mean_absolute_difference_as_percent_of_the_mean_size": 0.9, "mean_absolute_difference_in_changes_between_members_as_percent_of_their_mean_size": 97.1}, "r²SCAN-D4 against ωB97M-V": {"on_each_member's_sign": {"agree": 4, "disagree": 0}, "on_each_pair's_order": {"agree": 2, "disagree": 2, "too_close_to_tell": 2}, "mean_difference": 0.045, "mean_absolute_difference_as_percent_of_the_mean_size": 1.5, "mean_absolute_difference_in_changes_between_members_as_percent_of_their_mean_size": 182.9}, "B2GP-PLYP-D3(BJ) against ωB97M-V": {"on_each_member's_sign": {"agree": 4, "disagree": 0}, "on_each_pair's_order": {"agree": 4, "disagree": 1, "too_close_to_tell": 1}, "mean_difference": 0.07, "mean_absolute_difference_as_percent_of_the_mean_size": 2.1, "mean_absolute_difference_in_changes_between_members_as_percent_of_their_mean_size": 274.3}, "CCSD(T) against ωB97M-V": {"on_each_member's_sign": {"agree": 4, "disagree": 0}, "on_each_pair's_order": {"agree": 4, "disagree": 1, "too_close_to_tell": 1}, "mean_difference": 0.055, "mean_absolute_difference_as_percent_of_the_mean_size": 0.7, "mean_absolute_difference_in_changes_between_members_as_percent_of_their_mean_size": 111.4}}}, {"quantity": "the adiabatic electron affinity, in eV", "methods_and_checks": ["Single points in PySCF, in a triple-zeta basis with diffuse functions (quadruple zeta for CCSD(T)), on ωB97X-D3(BJ) structures, with a shared spin–orbit shift and, unless the value is vertical, zero-point energy. A member may never have been made. Each ion has the lowest form that any start reached. Other isomers weren't searched for, and may lie lower. The check that follows covers only the members that are marked as within it. On 36 measured adiabatic electron affinities of transition metals' compounds (mostly oxides and carbonyls, with only two halides), ωB97M-V is off by a mean of 0.20 eV (9.8%), which passes the limit of 12% that was set beforehand, as do its trends."], "members": [{"member": "MoOBr4", "ωB97M-V": 4.77, "PBE0-D3(BJ)": 4.4, "r²SCAN-D4": 4.12, "B2GP-PLYP-D3(BJ)": 4.2, "CCSD(T)": 4.52}, {"member": "WOBr4", "ωB97M-V": 4.04, "PBE0-D3(BJ)": 3.71, "r²SCAN-D4": 3.51, "B2GP-PLYP-D3(BJ)": 3.62, "CCSD(T)": 3.87}, {"member": "RuOBr4", "ωB97M-V": 4.54, "PBE0-D3(BJ)": 4.3, "r²SCAN-D4": 4.12, "B2GP-PLYP-D3(BJ)": 3.99, "CCSD(T)": 4.25}, {"member": "IrOBr4", "ωB97M-V": 4.61, "PBE0-D3(BJ)": 4.36, "r²SCAN-D4": 4.16, "B2GP-PLYP-D3(BJ)": 4.34, "CCSD(T)": 4.39}], "agreement": {"margin": 0.05, "all methods": {"on_each_member's_sign": {"agree": 4, "disagree": 0}, "on_each_pair's_order": {"agree": 3, "disagree": 1, "too_close_to_tell": 2}}, "PBE0-D3(BJ) against ωB97M-V": {"on_each_member's_sign": {"agree": 4, "disagree": 0}, "on_each_pair's_order": {"agree": 5, "disagree": 0, "too_close_to_tell": 1}, "mean_difference": -0.297, "mean_absolute_difference_as_percent_of_the_mean_size": 6.6, "mean_absolute_difference_in_changes_between_members_as_percent_of_their_mean_size": 20.8}, "r²SCAN-D4 against ωB97M-V": {"on_each_member's_sign": {"agree": 4, "disagree": 0}, "on_each_pair's_order": {"agree": 3, "disagree": 0, "too_close_to_tell": 3}, "mean_difference": -0.512, "mean_absolute_difference_as_percent_of_the_mean_size": 11.4, "mean_absolute_difference_in_changes_between_members_as_percent_of_their_mean_size": 34.1}, "B2GP-PLYP-D3(BJ) against ωB97M-V": {"on_each_member's_sign": {"agree": 4, "disagree": 0}, "on_each_pair's_order": {"agree": 5, "disagree": 1}, "mean_difference": -0.452, "mean_absolute_difference_as_percent_of_the_mean_size": 10.1, "mean_absolute_difference_in_changes_between_members_as_percent_of_their_mean_size": 45.6}, "CCSD(T) against ωB97M-V": {"on_each_member's_sign": {"agree": 4, "disagree": 0}, "on_each_pair's_order": {"agree": 6, "disagree": 0}, "mean_difference": -0.233, "mean_absolute_difference_as_percent_of_the_mean_size": 5.2, "mean_absolute_difference_in_changes_between_members_as_percent_of_their_mean_size": 17.3}}}, {"quantity": "the peak of the total cross section for ionisation by electrons, in Å²", "methods_and_checks": ["The binary-encounter-Bethe (BEB) model, on PySCF's Hartree–Fock orbitals with its threshold moved to DFT's ionisation energy, or on G₀W₀'s levels from ωB97X-D3(BJ). Both have core potentials beyond Ne. On 1 measured peak cross section of a transition metal's compound, BEB on Hartree–Fock's levels is off by 0.30 Å² (2.0%), but that is too few to judge."], "members": [{"member": "MoOBr4", "BEB on Hartree–Fock's levels": 19.6, "BEB on G₀W₀'s levels": 23.1}, {"member": "WOBr4", "BEB on Hartree–Fock's levels": 19.5, "BEB on G₀W₀'s levels": 22.8}, {"member": "RuOBr4", "BEB on Hartree–Fock's levels": 19.8, "BEB on G₀W₀'s levels": 23.5}, {"member": "IrOBr4", "BEB on Hartree–Fock's levels": 20.3, "BEB on G₀W₀'s levels": 23.9}], "agreement": {"BEB on G₀W₀'s levels against BEB on Hartree–Fock's levels": {"on_each_member's_sign": {"agree": 4, "disagree": 0}, "on_each_pair's_order": {"agree": 6, "disagree": 0}, "mean_difference": 3.52, "mean_absolute_difference_as_percent_of_the_mean_size": 17.8, "mean_absolute_difference_in_changes_between_members_as_percent_of_their_mean_size": 50.0}}}, {"quantity": "the mean static electronic polarisability, in Å³", "methods_and_checks": ["ωB97M-V without its VV10 term, in PySCF, with all electrons in x2c-TZVPPall and diffuse functions. The polarisability is the electronic part alone, from the dipole in small static fields. The check that follows covers only the members that are marked as within it. On 16 measured polarisabilities (of hydrides, halides, three metallocenes and OsO4), ωB97M-V is off by a mean of 0.31 Å³ (3.6%), which passes the limit of 6% that was set beforehand, as do its trends."], "members": [{"member": "MoOBr4", "ωB97M-V": 21.5}, {"member": "WOBr4", "ωB97M-V": 20.6}, {"member": "RuOBr4", "ωB97M-V": 20.1}, {"member": "IrOBr4", "ωB97M-V": 20.9}]}]}